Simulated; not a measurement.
{"defect": "S in place of O", "place": "7.0 Å into the amorphous SiO₂ from interface 2, monolayer MoS₂ over amorphous SiO₂", "stack": "amorphous SiO₂ on monolayer MoS₂", "series": ["S on the O site of amorphous SiO₂ in a stack of amorphous SiO₂ on monolayer MoS₂, by its depth at interface 2, monolayer MoS₂ over amorphous SiO₂"], "model": "The clean cell has 183 atoms and is 12.7 × 11.0 Å in the plane. It repeats 6 Å of monolayer MoS₂ and 16 Å of amorphous SiO₂, with no vacuum. The periodic stack alternates unstrained monolayer MoS₂ with amorphous SiO₂, whose outermost O atoms are 14 Å apart, across van der Waals gaps. The oxide's faces have 2.9 hydroxyl groups per nm². The oxide was melted and quenched alone, between flat walls, on the learned potential NEP89, and then annealed on the learned potential PET-MAD, while a restraint kept the film from polarising along the normal. This one was chosen from 8 that r²SCAN+rVV10 relaxed, by their energies, gaps, built-in fields and odd coordinations. r²SCAN+rVV10 aged it by keeping whichever of 84 local disturbances lowered it, and relaxed its atoms and its period. It is one model of many possible local structures.", "method": "Plane-wave PAW DFT in our DFT code, with waves that fade out about a cutoff of 510 eV and end at 561, the one k-point (¼, ¼, ¼) and 0.01 eV of Gaussian smearing. The meta-GGA r²SCAN and the screened hybrid HSE06 each relaxed all the atoms, at a fixed lattice. In this stack r²SCAN has rVV10 and HSE06 has D3(BJ), and the others have no dispersion. In the model that corrects for periodic images, the sheet has its bulk crystal's permittivities over one layer's spacing, and a further 0.6 Å of vacuum, with smoothed edges, parts it from the insulator on each side. That width was fitted to the far atoms' potentials in 58 charged states of such stacks with glasses, and in five with h-BN. The learned potential PET-MAD, which knows no charge, relaxed 46 starts near this site and proposed 10 forms. Rough neutral single points, and then the relaxed states' orbitals, suggested which charges could be stable with the Fermi level between about -1.6 and 3.7 eV on HSE06's scale below. No charge past ±4 was tried, nor past ±2 in a cell that differs from the clean one only by an O atom or an added H. This case is an exception, as its search went on to +6. r²SCAN relaxed the likeliest forms, and some that were built by rule, with the charge +6, +2, +1 or 0. In each charge that it held, it also relaxed any new form among the lowest two that another learned potential found from those forms and 32 or more distortions. That search had two rounds, whose starts and forms are counted together, repeats included. The second had more and other distortions, and handed up to twice as many forms to r²SCAN. There were also starts with the guest bonded to nearby O atoms, as nitrite, sulfite or selenite, and with any H of its own as a proton beside it. HSE06 relaxed the lowest of them and further starts, with the charge +6, +2, +1 or 0. Each charge's lowest state was then solved again, in every functional, with a free spin and a search for lower electronic states. A charge counts only if it stays at the defect. Its periodic images are removed by this study's own solution of Komsa and Pasquarello's model, with a Gaussian charge and a fitted dipole between layers of calculated permittivity, lined up at the far atoms. As a check, HSE06 relaxed each state again in a cell of twice the area, without that search. A layer's band edges are calculated apart, in the same functional on a k-mesh, and lined up by the potential at its inner atoms. They are the bulk material's, and lack a thin layer's confinement, though a monolayer's are those of the lone sheet. A crystal's have r²SCAN's shift from spin–orbit coupling, which nothing else has, and a glass's lie in the tails of its bands. No energy has vibrations or temperature.", "known_errors": "Against 10 measured levels of dangling bonds at Si and SiC under SiO₂, HSE06 was 0.58 eV off on average (28% of the gap). That failed our check, as it did no better between like cases than predicting no change. On Si its +1/0 levels were on average 0.31 eV too low (28%), and its 0/−1 levels 0.13 eV too high (12%). On SiC those of a C adatom over a second-layer C, which may not be the measured centre, were 2.01 eV too high (62%). Against 46 measured levels of main-group defects in bulk crystals, placed in the middle of such stacks' channels, HSE06 gave a value for 43, and was 0.13 eV off on average (7% of the gap). That missed our marks, but beat predicting no change between like cases. Against 24 measured levels of transition metals placed likewise, HSE06 was 0.18 eV off on average (13% of the gap). That passed our check. Against 9 measured levels in insulators, which are less surely assigned, HSE06 gave a value for 7, and was 0.54 eV off on average (8% of the insulator's calculated gap), mostly too low. That missed our marks, but beat predicting no change between like cases. Against 36 measured valence offsets at insulators, HSE06 was 0.73 eV off on average (36% of their size), mostly too low. That missed our marks, but beat predicting no change between like cases. HSE06's isotropic hyperfine couplings were a median of 22% from 9 measured ones. That missed our marks, but beat predicting no change between like cases. This stack's HSE06 barrier for holes from MoS₂ into amorphous SiO₂, as a mean over its interfaces, is 1.17 eV (30%) under one laboratory's measurement. A 4×4 k-mesh moved r²SCAN's formation energies of seven defects by up to 0.03 eV (about 1%) in a stack on Si that is 12 Å wide, and a Si vacancy's by 0.18 eV (about 5%) in one of 11 Å. The search for forms had one round unless the method says two, and it can miss a lower one, above all in a glass. After one round, a harder search put some charge over 0.1 eV lower in r²SCAN in 18 of 70 random defects, by 0.55 eV on average (19% of those formation energies) and up to 1.3. After two, a third round did so in 8 of 50 others, by 0.47 eV on average (23% of those formation energies) and up to 1.0. A state with fewer than two unpaired electrons had our DFT code's light search for lower electronic states, and its standard one lowered none of 180 such states. In 139 defects, VASP's r²SCAN levels on the same structures differed by 0.02 eV on average (0.8% of the first layer's HSE06 gap).", "notes": ["The starts as sulfite, in charge +6, lay too high to count or didn't keep that charge at the defect, in HSE06 too.", "A cell of twice the area moves HSE06's energy of charge +2 by +0.17 eV, so the values aren't converged to better than that.", "The defect may have further levels in its own layer's wider gap, since a charge whose orbital lies in the bands of monolayer MoS₂ can't be kept on it here.", "At a level outside the gap of monolayer MoS₂, one of the two charges would in time give its carrier to those bands. It stays at the defect here, since this thin cell's gap is wider or its own atoms hold it."], "conventions": "Edges, levels and orbitals count from each functional's own valence edge of monolayer MoS₂, where that layer comes nearest to the defect. A formation energy has the Fermi level there, and exchanges atoms with orthorhombic S₈ and O₂ molecules. A solid element has its r²SCAN structure, a dense k-mesh, and no spin unless it's Cr, Mn, Fe, Co or Ni. Atoms keep their numbers in the clean stack. The near atoms' places count from the defect's centre, with z across the layers. Each is at its periodic image nearest that, so a bond may cross the cell's edge. An IAO charge is an atom's charge in our DFT code's intrinsic atomic orbitals. A distortion leaves out any shift of the whole sheet against the film.", "the_site_in_the_clean_stack_in_HSE06": {"atoms": [{"atom": "O170", "bonds_angstrom": ["Si 1.623", "Si 1.631"], "bond_angles_degrees": [126.5], "iao_charge": -0.91}]}, "band_edges_eV": {"HSE06": {"monolayer MoS₂": {"valence": 0.0, "conduction": 2.12}, "amorphous SiO₂": {"valence": -2.74, "conduction": 4.73}}, "HISS": {"monolayer MoS₂": {"valence": 0.0, "conduction": 2.14}, "amorphous SiO₂": {"valence": -3.37, "conduction": 5.17}}, "TASK": {"monolayer MoS₂": {"valence": 0.0, "conduction": 1.76}, "amorphous SiO₂": {"valence": -2.36, "conduction": 6.14}}, "r²SCAN": {"monolayer MoS₂": {"valence": 0.0, "conduction": 1.73}, "amorphous SiO₂": {"valence": -2.11, "conduction": 4.13}}}, "lowest held charges as the Fermi level rises through the gap of monolayer MoS₂": {"HSE06": ["0"], "HISS": ["0"], "TASK": ["0"], "r²SCAN": ["0"]}, "charge_transition_levels": [{"charges": "+2/+1", "eV": {"HSE06": -0.81, "HISS": -0.78, "TASK": -1.08, "r²SCAN": -1.21}, "against monolayer MoS₂": {"under the valence edge": ["HSE06", "HISS", "TASK", "r²SCAN"]}, "in_HSE06": {"both_charges_can_be_the_lowest": false, "mass_weighted_distortion_angstrom_root_u": 9.8, "note": "The two charges differ in their bonds, so the distortion and any relaxation energy include that rebonding, which may have a barrier.", "from the edges of monolayer MoS₂, eV": {"over_valence": -0.81, "under_conduction": 2.93}, "from the edges of amorphous SiO₂, eV": {"over_valence": 1.93, "under_conduction": 5.54}, "eV in a cell of twice the area": -1.0}}, {"charges": "+2/0", "eV": {"HSE06": -1.51, "HISS": -1.45, "TASK": -1.9, "r²SCAN": -1.76}, "against monolayer MoS₂": {"under the valence edge": ["HSE06", "HISS", "TASK", "r²SCAN"]}, "in_HSE06": {"both_charges_can_be_the_lowest": true, "mass_weighted_distortion_angstrom_root_u": 16.1, "note": "The two charges differ in their bonds, so the distortion and any relaxation energy include that rebonding, which may have a barrier.", "note_on_the_distortion": "Its largest move is H176's, about 10 Å from the defect, and may be a rearrangement of the stack's own. The atoms within 5 Å of the defect give 11.2 Å√u.", "from the edges of monolayer MoS₂, eV": {"over_valence": -1.51, "under_conduction": 3.63}, "from the edges of amorphous SiO₂, eV": {"over_valence": 1.23, "under_conduction": 6.24}, "eV in a cell of twice the area": -1.6}}, {"charges": "+1/0", "eV": {"HSE06": -2.2, "HISS": -2.11, "TASK": -2.72, "r²SCAN": -2.31}, "against monolayer MoS₂": {"under the valence edge": ["HSE06", "HISS", "TASK", "r²SCAN"]}, "in_HSE06": {"both_charges_can_be_the_lowest": false, "mass_weighted_distortion_angstrom_root_u": 15.9, "note": "The two charges differ in their bonds, so the distortion and any relaxation energy include that rebonding, which may have a barrier.", "note_on_the_distortion": "Its largest move is H176's, about 10 Å from the defect, and may be a rearrangement of the stack's own. The atoms within 5 Å of the defect give 10.7 Å√u.", "from the edges of monolayer MoS₂, eV": {"over_valence": -2.2, "under_conduction": 4.32}, "from the edges of amorphous SiO₂, eV": {"over_valence": 0.54, "under_conduction": 6.93}, "at the fixed atoms of charge +1": {"vertical_level_eV": 1.84, "relaxation_energy_eV": 4.05}, "eV in a cell of twice the area": -2.19}}], "U = E(q+1) + E(q−1) − 2E(q), in eV, by q": {"+1": {"HSE06": -1.39, "HISS": -1.33, "TASK": -1.64, "r²SCAN": -1.11}}, "charge_states": [{"charge": "+2", "formation_energy_eV": {"HSE06": 6.31, "HISS": 6.47, "r²SCAN": 6.94}, "in_HSE06": {"net_spin_moment_mu_B": 0, "atoms": [{"atom": "S184", "bonds_angstrom": {"O131": 1.758, "Si61": 2.168}, "bond_angles_degrees": [98.2], "iao_charge": 0.12}], "new_bonds_angstrom": {"Si61–S184": 2.17, "Si72–O101": 1.82, "O131–S184": 1.76}, "largest_move_of_a_host_atom_angstrom": {"within 5 Å": 1.19, "beyond": 1.87}, "localised_orbitals": [{"eV": -3.12, "spin": "both", "filling": 1.0, "share_on_the_near_atoms": 0.96, "largest_shares": {"S184": 0.72}}, {"eV": 1.39, "spin": "both", "filling": 0.0, "share_on_the_near_atoms": 0.95, "largest_shares": {"S184": 0.55, "O131": 0.2}}], "included_correction_for_periodic_images_eV": 0.76, "near_atoms_angstrom": {"S184": [-0.39, -0.03, 0.82], "Si61": [0.22, 2.04, 0.58], "O131": [-1.76, 0.24, 1.88], "O144": [0.04, 2.43, -0.95], "O173": [2.26, -0.7, -1.38], "O107": [1.75, 2.16, 1.03], "O145": [-0.97, -2.64, -1.03], "Si72": [1.51, -0.46, -2.79], "O165": [0.95, 1.0, -2.96], "O102": [-3.02, -1.27, 0.21], "O113": [1.76, -2.8, 0.05], "O174": [-0.8, 2.9, 1.43], "O120": [0.35, -1.52, -3.05], "Si62": [-3.28, 0.11, 0.97], "O92": [-3.31, 1.34, -0.05], "Si66": [-2.43, -2.69, -0.31], "O162": [0.13, -0.4, 3.67]}}, "change of HSE06's formation energy in a cell of twice the area, eV": 0.17}, {"charge": "+1", "formation_energy_eV": {"HSE06": 5.5, "HISS": 5.69, "r²SCAN": 5.74}, "in_HSE06": {"net_spin_moment_mu_B": 1, "atoms": [{"atom": "S184", "bonds_angstrom": {"Si61": 2.091}, "iao_charge": -0.2}], "new_bonds_angstrom": {"Si61–S184": 2.09, "Si72–O101": 1.84}, "largest_move_of_a_host_atom_angstrom": {"within 5 Å": 1.22, "beyond": 1.87}, "hirshfeld_spins": {"S184": 0.81}, "hyperfine_couplings_MHz": [{"atom": "S184", "isotope": "S-33", "isotropic": 14.8, "principal_values": [-71.6, -70.7, 186.6]}, {"atom": "O173", "isotope": "O-17", "isotropic": -26.0, "principal_values": [-35.4, -21.3, -21.3]}, {"atom": "Si61", "isotope": "Si-29", "isotropic": 29.5, "principal_values": [27.4, 30.3, 30.9]}, {"atom": "O131", "isotope": "O-17", "isotropic": -18.9, "principal_values": [-28.8, -14.0, -13.9]}], "localised_orbitals": [{"eV": -3.1, "spin": "down", "filling": 1.0, "share_on_the_near_atoms": 0.52, "largest_shares": {"S184": 0.24, "O133": 0.14, "O96": 0.07, "Si61": 0.06}}, {"eV": -2.4, "spin": "up", "filling": 1.0, "share_on_the_near_atoms": 0.93, "largest_shares": {"S184": 0.67}}, {"eV": -1.66, "spin": "up", "filling": 1.0, "share_on_the_near_atoms": 0.94, "largest_shares": {"S184": 0.77}}, {"eV": -1.33, "spin": "down", "filling": 1.0, "share_on_the_near_atoms": 0.72, "largest_shares": {"S184": 0.59}}, {"eV": 0.95, "spin": "down", "filling": 0.0, "share_on_the_near_atoms": 0.98, "largest_shares": {"S184": 0.76}}], "included_correction_for_periodic_images_eV": 0.14, "near_atoms_angstrom": {"S184": [0.4, -0.2, 0.67], "Si61": [0.6, 1.88, 0.56], "O144": [0.12, 2.46, -0.88], "O173": [2.33, -0.73, -1.46], "O145": [-0.91, -2.49, -1.07], "O131": [-2.09, 0.39, 2.12], "O174": [-0.32, 2.57, 1.66], "O102": [-2.97, -1.12, 0.21], "Si72": [1.53, -0.41, -2.82], "O107": [2.14, 2.33, 0.75], "O165": [1.0, 1.06, -2.94], "O113": [1.78, -2.92, -0.14], "Si66": [-2.34, -2.52, -0.29], "O120": [0.38, -1.45, -3.14], "Si62": [-3.32, 0.2, 1.09], "O92": [-3.4, 1.42, 0.03], "O162": [-0.04, -0.2, 3.69]}}, "change of HSE06's formation energy in a cell of twice the area, eV": -0.02}, {"charge": "0", "formation_energy_eV": {"HSE06": 3.3, "HISS": 3.57, "r²SCAN": 3.42}, "in_HSE06": {"net_spin_moment_mu_B": 0, "atoms": [{"atom": "S184", "bonds_angstrom": {"Si61": 2.095, "Si72": 2.104}, "bond_angles_degrees": [100.3], "iao_charge": -0.44}], "new_bonds_angstrom": {"Si61–S184": 2.09, "Si72–S184": 2.1}, "largest_move_of_a_host_atom_angstrom": {"within 5 Å": 0.34, "beyond": 0.46}, "localised_orbitals": [{"eV": -2.5, "spin": "both", "filling": 1.0, "share_on_the_near_atoms": 0.9, "largest_shares": {"S184": 0.49, "O131": 0.08}}, {"eV": -1.35, "spin": "both", "filling": 1.0, "share_on_the_near_atoms": 0.96, "largest_shares": {"S184": 0.75}}], "included_correction_for_periodic_images_eV": 0.0, "near_atoms_angstrom": {"S184": [0.0, 0.0, 0.0], "Si61": [0.49, 1.99, 0.45], "Si72": [0.94, -0.21, -1.87], "O131": [-2.06, 0.29, 2.14], "O174": [-0.57, 2.56, 1.48], "O107": [1.97, 2.02, 1.08], "O120": [0.17, -1.35, -2.7], "O173": [2.48, -0.7, -1.65], "O165": [0.93, 1.18, -2.69], "O145": [-1.02, -2.79, -0.86], "O144": [0.48, 2.98, -0.82], "O102": [-3.05, -1.27, 0.33], "O113": [1.83, -2.85, -0.32], "Si62": [-3.26, 0.14, 1.09], "O92": [-3.19, 1.33, 0.01], "O162": [0.1, -0.2, 3.55], "Si66": [-2.49, -2.7, -0.18]}}, "change of HSE06's formation energy in a cell of twice the area, eV": -0.01, "higher_forms_without_the_electronic_search": {"r²SCAN": [{"eV_higher": 0.04, "net_spin_moment_mu_B": 0, "new_bonds_angstrom": {"Si61–S184": 2.1, "Si72–S184": 2.11}}]}}], "to_add_to_HSE06's_formation_energies_eV": {"with S from monolayer MoS₂ that is in equilibrium with the element Mo": 1.45, "with O from amorphous SiO₂ that is in equilibrium with the element Si": -4.3}, "charges_tried_and_not_held": {"HSE06": {"+6": "a hole lay in the stack's own filled states, wholly or in part"}, "r²SCAN": {"+6": "a hole lay in the stack's own filled states, wholly or in part"}}, "agreement_of_the_functionals": {"formation_energies_of_one_sign": "3 of 3"}, "run_times": ["r²SCAN relaxation in our DFT code (183 atoms): 63 s on 16 vCPUs (AMD EPYC).", "search of the defect's forms with the learned potential PET-MAD, 2 runs (183 atoms): 140 to 149 s each on 16 vCPUs (AMD EPYC, Intel Xeon).", "r²SCAN single point with a search for lower states in our DFT code (183 atoms): 199 s on 16 vCPUs (AMD EPYC).", "r²SCAN rough single points on the proposed forms in our DFT code, 3 runs (183 atoms): 26 to 97 s each on 16 vCPUs (AMD EPYC 9755).", "r²SCAN relaxation in our DFT code, 17 runs (183 atoms): 14 to 48 s each on one H100.", "relaxations with a learned potential, and not DFT, 2 runs (183 atoms): 6 to 7 s each on one shared H100.", "r²SCAN single point with a search for lower states in our DFT code, 3 runs (183 atoms): 13 to 23 s each on one H100.", "HSE06 relaxation in our DFT code (183 atoms): 453 s on 16 vCPUs (AMD EPYC).", "HSE06 single point with a search for lower states in our DFT code (183 atoms): 909 s on 16 vCPUs (AMD EPYC).", "HSE06 relaxation in our DFT code, 8 runs (183 to 366 atoms): 17 to 106 s each on one H100.", "HSE06 single point with a search for lower states in our DFT code, 5 runs (183 atoms): 35 to 85 s each on one H100.", "HISS single point with a search for lower states in our DFT code, 3 runs (183 atoms): 57 to 74 s each on one H100.", "HISS single point with a search for lower states in our DFT code (183 atoms): 1,029 s on 16 vCPUs (AMD EPYC).", "TASK single point with a search for lower states in our DFT code, 3 runs (183 atoms): 12 to 19 s each on one H100.", "TASK single point with a search for lower states in our DFT code (183 atoms): 193 s on 16 vCPUs (AMD EPYC).", "HSE06 relaxation in our DFT code (366 atoms): 61 s on one H200."]}